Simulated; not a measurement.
{"formula": "BaSrBiAt", "space_group": "R3m", "property": "electric field gradients and quadrupole couplings", "method": {"name": "r²SCAN+rVV10", "program": "dft", "known_error": "In our tests on 74 crystals, 83 quadrupole couplings of various elements lay typically 10% from the measured ones, and within 25% four times in five, though small ones can be far off."}, "notes": ["The gradients are for atoms at rest. Vzz is the tensor's principal value of largest size. A coupling is the size of eQVzz/h, for the isotope's tabulated quadrupole moment Q (Stone, IAEA, INDC(NDS)-0833, 2021, and for Bi arXiv:2503.19488). The gradients are calculated with harder PAW data than usual, which can change the gradients at elements other than Bi by about a tenth.", "Spin–orbit coupling is left out, which can move the gradients at and beside Bi and At. In our tests it moved some heavy elements' by next to nothing, and Bi's in Bi₂Se₃ by over half.", "The remaining notes are on the crystal's structure and ground state.", "Nearly all the compounds of At from which the hull is built are copies of like elements' compounds, so a missing competing phase is likelier than usual.", "Spin–orbit coupling, left out unless a result names it, is strong in At. In our r²SCAN tests it raised four astatides' formation energies by 0.2 eV per At atom, lowered KAtF₄'s by as much, and narrowed the astatides' gaps by up to 0.9 eV.", "The ground state's two gaps alone don't show whether spin–orbit coupling has inverted the bands.", "Without spin–orbit coupling, the gap in r²SCAN+rVV10 of a compound of Pb, Bi or Po can be far wider than the real one, as it is in PbTe and Bi₂Te₃.", "With spin–orbit coupling a gap in r²SCAN+rVV10 is usually too narrow, unless the bands are inverted, so it needn't be nearer the real one than the gap without."], "structure": {"cell": {"a": 5.023, "c": 24.458}, "sites": [["Ba", "3a", 0, 0, 0], ["Sr", "3a", 0, 0, 0.4756], ["Bi", "3a", 0, 0, 0.7423], ["At", "3a", 0, 0, 0.2344]], "relaxed_in": "r²SCAN+rVV10", "starting_structure": "a guess, made by putting other elements into another crystal's structure, with its cell estimated from like compounds, by learned potentials and a fit to DFT's volumes"}, "values": {"sites": {"Ba": {"Vzz_1e21_V_per_m2": 3.14, "asymmetry": 0.0, "isotope": "137Ba", "quadrupole_coupling_size_MHz": 17.9, "highest_NQR_line_MHz": 8.96}, "Sr": {"Vzz_1e21_V_per_m2": 3.37, "asymmetry": 0.0, "isotope": "87Sr", "quadrupole_coupling_size_MHz": 24.8, "highest_NQR_line_MHz": 4.14}, "Bi": {"Vzz_1e21_V_per_m2": 11.4, "asymmetry": 0.0, "Vzz_axis": "along c", "isotope": "209Bi", "quadrupole_coupling_size_MHz": 116, "highest_NQR_line_MHz": 19.3}, "At": {"Vzz_1e21_V_per_m2": -9.71, "asymmetry": 0.0}}}, "ground_state": {"method": "r²SCAN+rVV10", "program": "dft", "energy_above_hull_meV_per_atom": 7, "magnetic_order": "none"}, "notes_on_the_results": {"notes": ["By Löwdin's projections, Bi's p orbital along the axis of Vzz holds 1.37 electrons, and the two across it 1.35 each on average. These counts move charge from anions to cations, so they compare only between sites with like neighbours, and to about 0.03 electron. In our tests an imbalance of under 0.2 electron followed the gradient poorly."]}, "run_times": {"this_property": ["r²SCAN+rVV10 single point with electric field gradients (4 atoms, 256 k-points, 800 eV cutoff): 1.7 min on 4 vCPUs (Intel Xeon).", "r²SCAN+rVV10 single point (4 atoms, 256 k-points): 39 s on 4 vCPUs (Intel Xeon).", "Together these used 9.3 vCPU-minutes."]}}